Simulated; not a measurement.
{"formula": "BaMo3O10", "space_group": "P2_1/c", "property": "point defect", "of": {"defect": "interstitial O"}, "method": {"name": "r²SCAN supercell at one k-point, searched from several starting structures in PBEsol, corrected for its size, and set against HSE06's band edges", "program": "VASP 6.6.1, with our DFT code for the band edges and the permittivity, and pydefect 0.10.1 for the correction"}, "notes": ["Charges from +4 to −2 were calculated, in a supercell of 112 atoms whose images lie 10.4 Å apart. There, at one mean-value k-point, away from Γ, VASP relaxed 23 defect structures with PBEsol, and then, with r²SCAN, the best at each charge that the defect held. A relaxation stops, often at its first step in the second functional, once it is predicted to gain under 4 meV more in the first or 8 meV in the second, and that gain is counted. One that runs out of steps may have up to 50 meV left. The size correction (after Kumagai and Oba) uses a static permittivity of 10 to 39 by axis.", "The remaining notes are on the crystal's structure and ground state.", "The gap in r²SCAN is typically 20 to 30% too narrow, by our tests."], "caution": "Some of these results are doubtful; see the notes after them.", "values": {"host_band_gap_eV": 3.76, "stable_charges": null, "transition_levels": [{"charges": "+4/+3", "above_valence_band_eV": 0.21, "below_conduction_band_eV": 3.55}, {"charges": "+3/+2", "above_valence_band_eV": null, "below_conduction_band_eV": null}, {"charges": "+2/+1", "above_valence_band_eV": null, "below_conduction_band_eV": null}, {"charges": "+1/0", "above_valence_band_eV": 1.6, "below_conduction_band_eV": 2.16}, {"charges": "0/-2", "above_valence_band_eV": 2.86, "below_conduction_band_eV": 0.9}], "formation_energy_with_fermi_level_at_valence_band_top_eV": {"+4": -2.13, "+3": -1.91, "+2": null, "+1": 0.68, "0": 2.28, "-1": 5.74, "-2": 8.01}, "formation_energy_with_fermi_level_in_mid_gap_eV": 2.28, "growth_for_these_energies": {"favours_the_defect": "most", "chemical_potentials_from_elements_at_0_K_eV": {"O": -1.1}, "in_equilibrium_with": ["the phases into which the crystal would decompose, in its place", "O₂ gas at 1000 K and 1 bar"]}, "opposite_growth": {"chemical_potentials_from_elements_at_0_K_eV": {"O": -1.22}, "in_equilibrium_with": ["the phases into which the crystal would decompose, in its place", "solid MoO₃ from the Materials Project", "solid Mo₉O₂₆ from the Materials Project"], "adds_to_formation_energy_eV": 0.12}, "unpaired_electrons": {"+4": 0, "+3": 1, "+2": 0, "+1": 1, "0": 0, "-2": 0}, "capture_of_a_carrier": {"charge_before": 1, "captures": "electron", "zero_phonon_line_eV": 2.16, "relaxation_energy_eV": 1.36, "mean_phonon_energy_meV": 67, "huang_rhys_factor": 20.2, "classical_barrier_to_nonradiative_capture_eV": 0.12, "emission_peak_if_radiative_eV": 0.8, "emission_width_at_300_K_eV": 0.77}}, "structure": {"cell": {"a": 7.064, "b": 7.571, "c": 15.137, "beta": 106.35}, "sites": [["Ba", "4e", 0.1779, 0.1278, 0.3165], ["Mo", "4e", 0.2818, 0.137, 0.6002], ["Mo", "4e", 0.3296, 0.6473, 0.6348], ["Mo", "4e", 0.3479, 0.6276, 0.4148], ["O", "4e", 0.1069, 0.1468, 0.6607], ["O", "4e", 0.111, 0.6113, 0.6617], ["O", "4e", 0.1466, 0.1297, 0.4877], ["O", "4e", 0.189, 0.6152, 0.3066], ["O", "4e", 0.1961, 0.6359, 0.4909], ["O", "4e", 0.3439, 0.6128, 0.1195], ["O", "4e", 0.3663, 0.1205, 0.1149], ["O", "4e", 0.4332, 0.6394, 0.9157], ["O", "4e", 0.4318, 0.1128, 0.929], ["O", "4e", 0.4954, 0.135, 0.7577]], "relaxed_in": "r²SCAN", "starting_structure": "a calculated one from the Alexandria database"}, "ground_state": {"method": "r²SCAN", "program": "our DFT code", "energy_above_hull_meV_per_atom": 6, "magnetic_order": "none"}, "notes_on_the_results": {"notes": ["Aligned by the mean electrostatic potential, HSE06's valence-band top lies 0.71 eV below r²SCAN's, and its conduction-band bottom 0.31 eV above r²SCAN's, whose gap is 2.75 eV with the supercell's settings. Unless it is said below, a deep level stays put while those edges move, so its depth changes by that edge's shift.", "The level (0/−2) takes more than one electron at once (negative U), and there the charge −1 lies 0.60 eV higher.", "At a charge of −2, it has 1 Mo at 1.72 Å, and one O atom has moved 1.2 Å away from it. At a charge of 0, it has 1 O at 1.46 Å. At a charge of +1, with one unpaired electron and 86% of the atoms' spin on two O, it has 1 O at 1.31 Å, and one O atom has moved 0.7 Å away from it. At a charge of +3, with one unpaired electron and 87% of the atoms' spin on two O, it has 2 O at 1.32 to 1.43 Å, and one Mo atom has moved 0.7 Å away from it. At a charge of +4, it has 2 O at 1.28 to 1.37 Å, and one O atom has moved 0.8 Å towards it.", "At a charge of +2 it or the atoms near it can rearrange, but the best such structure that was found misses being stable by 0.26 eV where it comes nearest: it has 2 O at 1.41 to 1.50 Å.", "These energies put the crystal 6 meV per atom above its competing phases of other formulas, which is within the functional's error, so it is taken as level with them, which narrows the chemical potentials' range or fixes them. From its element at 0 K, whatever else that would form, it costs 1.10 eV less.", "At a charge of +1 the defect can capture an electron from the conduction-band bottom, which frees 2.16 eV. The atoms then move, by 4.2 amu^½ Å in mass-weighted distance, and give 1.36 eV to phonons, so the emission peaks at 0.80 eV. Of that relaxation, 0.28 eV is the correction for the cell's size, mostly for the ions' polarisation beyond it. The motion and its forces are only those within the cell. By the forces that set off that motion, the phonons' mean energy is 67 meV, and so the Huang–Rhys factor is 20. That makes the band 0.71 eV wide at half its height in the cold, and 0.77 eV at 300 K. The two states' parabolas cross 0.12 eV up, which is the classical barrier to capture without light. Any error in HSE06's gap passes into these energies. Stiff modes rule the phonons' mean energy, so the Huang–Rhys factor is a lower bound. The electron is taken from its band's edge, though by this method it first traps itself in this crystal, by 0.38 eV, which would lower the zero-phonon line by as much. In our tests in GaN, this method's emission peaks were 0.15 to 0.9 eV too low.", "That near the valence-band top, and at so high a charge, (+4/+3) may not lie in the gap at all, given the error of the correction for the cell's size. Not every starting structure settled in the search for a distortion that traps a hole at a charge of −2, so a lower state at a charge of −1 may have been missed.", "These further numbers aren't settled. At a charge of −1 the search for a trapped hole found one that is bound by 2.08 eV, but its level reached the gap's other edge, where this method can't follow it. The distortion that traps the hole costs 1.15 eV, so that its light would peak at 0.54 eV.", "The closed shell at a charge of +2 came out unstable beside a stable open one, from whose structure it wasn't started. So a lower form or spin of it may have been missed, and its energy and levels aren't settled.", "These numbers aren't settled, and are only for information. The charges that came out stable are +4, +3, +1, 0 and −2. With the Fermi level at the valence-band top, the formation energy came out at −0.36 eV at a charge of +2. Counted from the valence-band top, the runs put the level (+3/+1) at 1.30 eV.", "O₂ is taken as no richer than at 1000 K and 1 bar, and all else is at 0 K. With the Fermi level less than 0.64 eV above the valence-band top its energy is below zero, so it would form until it had pushed the Fermi level back.", "The level (+4/+3) lies inside r²SCAN's own valence band, and would leave the gap if it moved with that edge to HSE06's. By this method, the last hole at a charge of +4 is bound hardly more deeply, if at all, than one that traps itself in the perfect crystal, which gains 0.75 eV with its self-interaction avoided. So it may belong or pass to the host, and that charge may not be stable. Each charge's spin was chosen at a k-point that splits degenerate levels, and in PBEsol unless another came close there, so a higher one may be the true one. Only its likeliest places were calculated, so a lower one may have been missed. Only the nearest neighbours are listed, so longer bonds may be left out. In such a compound of Mo, HSE06's gap may be too wide as well as too narrow, and the levels' depths err with it. The edges' error also passes into the formation energies of charged states, and of those with a shallow or localised carrier."], "on_the_method": {"known_error": "This sort of defect wasn't checked systematically, but donors' levels deeper than 0.1 eV were 0.4 eV from measured ones on average, and anion vacancies' 0.6 eV; formation energies were 0.5 eV off for Schottky and Frenkel pairs, nearly all in halides, and a like calculation of neutral oxygen vacancies was 0.8 eV off."}}, "run_times": {"this_property": ["Our DFT code, r²SCAN single point (56 atoms, 18 k-points): 12 s on 16 vCPUs (AMD EPYC).", "Our DFT code, HSE06 single point with band energies (56 atoms, 18 k-points, bands at 2 k-points): 11 min on 32 vCPUs (AMD EPYC).", "Our DFT code, r²SCAN single point with band energies (56 atoms, 24 k-points, bands at 4 k-points): 20 s on 16 vCPUs (AMD EPYC).", "Our DFT code, r²SCAN DFPT Γ-point phonons, permittivity and Born charges with their ground state (56 atoms, 24 k-points, further k-points of its own for the field's response): 6.3 min on 16 vCPUs (AMD EPYC).", "pydefect, finite-size charge corrections, 34 runs: 2 to 7 s each on 4 vCPUs, summing to 1.9 min.", "Its runs, timed or not, include those on the perfect crystal, and any on an element, but not those behind its hull of competing phases."]}}